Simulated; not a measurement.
{"formula": "CrPd5As", "space_group": "P4/mmm", "property": "magnetic ground state among collinear orders", "method": {"name": "r²SCAN", "program": "dft", "known_error": "On metals of V to Ni other than oxides and halides in our tests, it told rightly whether a magnet has a net moment or is an antiferromagnet in 82 of 96, made strong magnets' net moments 14% too large on average, and gave moments to 13 of 22 that have no magnetic order. Its competing phases and elements may have used any of our builds. Put on one zero, their energies agreed within 0.13 meV per atom in nine of ten, but about one magnetic run in fifty ended in another state."}, "notes": ["The moments are spins alone, and a site's is that within a sphere whose radius is about 0.4 of its atom's shortest bond.", "Plain r²SCAN's moments in the antiferromagnetic metals that we tested were about right where the measured ones are large, but 1 to 2 μB too high where those are about 2 μB or less. Plain r²SCAN also gives moments, small or large, to many metals that have no magnetic order."], "caution": "Some of these results are doubtful; see the notes after them.", "structure": {"cell": {"a": 3.954, "c": 6.969}, "sites": [["Cr", "1a", 0, 0, 0], ["Pd", "1c", 0.5, 0.5, 0], ["Pd", "4i", 0, 0.5, 0.282], ["As", "1d", 0.5, 0.5, 0.5]], "relaxed_in": "r²SCAN", "starting_structure": "a calculated one from the Open Quantum Materials Database"}, "values": {"magnetic_order": "antiferromagnetic", "kind_of_order_is_decided_in_this_method": true, "net_moment_μB_per_formula_unit": 0.0, "site_moments_μB": {"Cr": [3.54, -3.54]}, "list_of_orders": [{"order": "the ground state's order (spins opposed in all of the Cr–Cr pairs at 3.95 Å and all at 6.97 Å)", "energy_meV_per_magnetic_atom": -40}, {"order": "spins opposed in all of the Cr–Cr pairs at 3.95 Å and half at 6.97 Å", "energy_meV_per_magnetic_atom": -33}, {"order": "spins opposed in all of the Cr–Cr pairs at 3.95 Å and none at 6.97 Å", "energy_meV_per_magnetic_atom": -30}, {"order": "parallel spins", "energy_meV_per_magnetic_atom": 0}]}, "ground_state": {"method": "r²SCAN", "program": "dft", "energy_above_hull_meV_per_atom": 0}, "notes_on_the_results": {"notes": ["By their coarse meshes of k-points, the list's energies can be several meV off.", "Spins are opposed in all of the Cr–Cr pairs at 3.95 Å and in none at 5.59 Å. The spins form alternating (111) layers, 2.6 Å apart.", "This is the lowest state found from seven collinear starts. The list's distances and energies, per Cr, are from rougher runs with fewer k-points, on the structure relaxed from parallel spins. With the two compared states relaxed and with the full k-points, this state lies 43 meV per Cr below parallel spins. The list leaves out further states, from +41 up."]}}